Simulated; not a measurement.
{"formula": "SrZnIn2", "space_group": "Cmcm", "property": "optical response and colour of a metal", "method": {"name": "r²SCAN", "program": "dft", "known_error": "In our tests on 21 metals, its reflectance near 633 nm missed the measured one by 4 percentage points in the median, but by 19 to 28 in copper, TiN and AuAl₂, and in an earlier test by 38 in VN."}, "notes": ["The spectrum is that of independent particles, without local fields or spin–orbit coupling. The free electrons' damping isn't calculated, but taken as 0.1 eV. The transitions between bands are smeared by 0.1 eV, and their lifetimes, which would smooth peaks and dips, are left out.", "A reflectance is a flat surface's at normal incidence, and the colour is that of its mirror reflection in daylight. They and ε are means over polarisations. The film is free-standing and has that mean ε, and the sunlight is AM1.5G. The sphere is far smaller than the wavelength, and a value for a range is a mean over photon energy.", "The lowest plasmon is taken as the first energy at which ε₁ rises through zero with an ε₂ under 2, or under 5 if that zero is sharp. The strongest peak of energy loss can lie far higher. Over 8 eV ε₁ often grazes zero, so the plasmon can be many eV wide, and another zero could have counted. Its energy hasn't been tested against measurement."], "structure": {"cell": {"a": 4.511, "b": 12.027, "c": 7.662}, "sites": [["Sr", "4c", 0, 0.0613, 0.25], ["Zn", "4c", 0, 0.7825, 0.25], ["In", "8f", 0, 0.3523, 0.0533]], "relaxed_in": "r²SCAN", "starting_structure": "a calculated one from the Alexandria database"}, "values": {"unscreened_plasma_energy_of_free_electrons_eV": 4.41, "least_unscreened_plasma_energy_over_polarisations_eV": 4.24, "polarisation_of_plasmon_and_onset": "none, as they are those of the mean ε", "lowest_plasmon_eV": 10.87, "interband_onset_eV": null, "reflectance_percent": {"450 nm": 65, "550 nm": 63, "633 nm": 60, "650 nm": 59}, "permittivity_at_633_nm": {"ε1": -1.2, "ε2": 31}, "interband_ε2": {"0.5 eV": 37, "0.75 eV": 30, "1 eV": 25, "1.25 eV": 26, "1.5 eV": 29, "2 eV": 30, "3 eV": 16, "5 eV": 3.4}, "plasmonic_quality_−ε1/ε2_at_633_nm": 0.04, "colour_CIELAB": {"L*": 83, "a*": 0, "b*": -2, "C*": 2}, "sunlight_absorbed_by_an_opaque_piece_percent": 38, "daylight_through_a_10_nm_film_percent": 16, "width_of_hyperbolic_range_eV": 0.0, "absorption_of_a_small_sphere_in_water_um2_per_um3": {"400 to 700 nm": 11, "700 to 1350 nm": 4.9}, "mean_interband_ε2_from_800_to_2500_nm": 29}, "ground_state": {"method": "r²SCAN", "program": "dft", "energy_above_hull_meV_per_atom": 91, "magnetic_order": "none"}, "notes_on_the_results": {"notes": ["The free electrons' plasma energy is 4.41 eV (4.5 along a, 4.5 along b and 4.2 along c). The mean ε₁ first rises through zero at 0.98 eV, but with an ε₂ of 27 that is too damped to count as a plasmon. The lowest zero that is sharp, or has little loss, is the plasmon at 10.87 eV.", "Up to 8 eV, the mean ε₂ of the transitions between bands has a local peak of 31 at 1.9 eV. It is already over 1 at 0.3 eV, the lowest energy that is looked at, so no onset is given. A clear window, in which it stays under 1 just above the plasmon, is looked for only where the plasmon lies under 5 eV.", "At 633 nm, by axis, ε is 6.3 + 27i along a, 0.22 + 22i along b and −10 + 45i along c. Depending on the polarisation, it reflects 55% along a, 55% along b and 69% along c, a contrast of 15 points by the unrounded values.", "The absorption of a small sphere of it in water has no strong, clear peak between 0.5 and 5 eV, but rises to 146 μm² per μm³ by 5 eV. The sphere's plasmon needs ε₁ near −3.5 and a small ε₂.", "From 1.12 eV to 2.22 eV, ε₁ is negative for one polarisation and positive for another, and that is the widest of several such stretches. But to count as hyperbolic it has to be larger in size than ε₂ in both, and no such range is 0.05 eV wide. Within that stretch it comes nearest at 1.96 eV, where ε is 6.2 + 27i along a, 0.22 + 22i along b and −10 + 45i along c."]}, "run_times": {"this_property": ["r²SCAN single point with independent-particle optics (8 atoms, 300 k-points, 117 bands, k·p interpolation between the k-points): 2.3 min on 4 vCPUs (Intel Xeon)."]}}